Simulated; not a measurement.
{"formula": "InTaO4", "space_group": "P2/c", "property": "relaxed structure and ground state", "method": {"name": "optB88-vdW", "program": "VASP 6.6.1", "in_general": "The crystal is relaxed with density functional theory in VASP, a plane-wave PAW code, using optB88-vdW, a nonlocal van der Waals functional, with spin. DFT starts from a learned potential's guess (PET-MAD or PET-OMat) where that lies near the starting structure, and from the starting structure too where the guess goes far. A few collinear magnetic orders are tried wherever a moment survives, and the relaxation keeps the starting symmetry unless such an order lowers it. All this is at 0 K, for perfectly ordered crystals, without zero-point energy, spin–orbit coupling or a Hubbard U. VASP gives the energies, forces and stresses, and our own optimiser moves the atoms and the cell, with the stress corrected for the finite cutoff."}, "structure": {"cell": {"a": 4.865, "b": 5.85, "c": 5.206, "beta": 91.28}, "sites": [["In", "2e", 0, 0.1771, 0.25], ["Ta", "2f", 0.5, 0.6724, 0.25], ["O", "4g", 0.2412, 0.1201, 0.5993], ["O", "4g", 0.2854, 0.3977, 0.0633]], "relaxed_in": "optB88-vdW", "starting_structure": "a measured one from the Crystallography Open Database", "before_relaxation": {"space_group": "P2/c", "cell": {"a": 4.83, "b": 5.775, "c": 5.157, "beta": 91.43}, "sites": [["In", "2e", 0, 0.1784, 0.25], ["Ta", "2f", 0.5, 0.674, 0.25], ["O", "4g", 0.2398, 0.1191, 0.5986], ["O", "4g", 0.2848, 0.397, 0.0632]]}}, "values": {"volume_Å3_per_atom": 12.35, "density_g_per_cm3": 8.06, "formation_energy_eV_per_atom": -2.593, "band_gap_eV": 3.58, "least_direct_gap_eV": 3.76, "magnetic_order": "none"}, "measured": ["Measured at an unlisted temperature: a = 4.830 Å, b = 5.775 Å, c = 5.157 Å and β = 91.43° (Malingowski et al., Inorganic Chemistry, 2012; COD 4329321). The relaxed volume is 3.0% larger. In the measured cell, the relaxed fractional coordinates put every atom within 0.01 Å of its measured place."], "notes_on_the_results": {"notes": ["Relaxed InTaO₄: space group P2/c, 12 atoms in the primitive cell, 12.35 Å³ per atom, 8.06 g/cm³", "Neighbours: In has 6 O (2 at 2.14, 2 at 2.17 and 2 at 2.25 Å) [InO₆ octahedron, angles 79 to 106°]. Ta has 6 O (2 at 1.91, 2 at 2.00 and 2 at 2.14 Å) [TaO₆ octahedron, uneven bonds, angles 75 to 101°]. O1 has 1 Ta at 1.91 Å and 2 In at 2.17 and 2.25 Å. O2 has 2 Ta at 2.00 and 2.14 Å and 1 In at 2.14 Å. The shortest Ta–Ta distance is 3.29 Å, In–In 3.33 Å and In–Ta 3.63 Å.", "Formation energy: −2.593 eV per atom, from tetragonal In (space group I4/mmm), bcc Ta (space group Im-3m) and O₂ molecules.", "Magnetism: no moments survive from a start with parallel spins.", "Band gap (optB88-vdW): 3.58 eV, indirect, from a point near k = (0.33, 0, −0.26) to a point near k = (0.13, 0, 0.45). The least direct gap is 3.76 eV, at a point near k = (0.09, 0, 0.39). Here k is in the reciprocal axes of the conventional cell."]}, "run_times": {"this_calculation": ["VASP, optB88-vdW single point, 2 runs (12 atoms): 81 s (36 k-points, spin-polarised, light settings) and 2.3 min (150 k-points) on 16 vCPUs (AMD EPYC).", "The learned potential PET-OMat, finite-difference Hessian to precondition DFT's relaxation (12 atoms): 10 s on 4 vCPUs (AMD EPYC).", "VASP, optB88-vdW relaxation (12 atoms, 36 k-points, 3 steps): 2.3 min on 16 vCPUs (AMD EPYC).", "VASP, optB88-vdW single point with band energies (12 atoms, 72 k-points, bands at 199 k-points): 5.2 min on 16 vCPUs (AMD EPYC).", "Together these used 3.0 vCPU-hours."]}}